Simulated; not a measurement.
{"formula": "Zr2Ni2AlSb", "space_group": "I-42d", "property": "effective masses", "method": {"name": "r²SCAN without spin–orbit coupling or phonons, as the bare bands' conductivity masses, averaged over each edge's carriers at 300 K", "program": "The DFT code and BoltzTraP2 26.3.1", "known_error": "We have no test on the edges of a gap that may lie between d levels, whose masses depend strongly on the functional."}, "notes": ["A carrier's mass is the harmonic mean over directions.", "The distance to the next band is the least at one k-point, among the states within 0.1 eV of the edge.", "Spin–orbit coupling splits a degenerate valence top, and can make the holes' density-of-states mass lighter.", "Coordinates of k are in the reciprocal axes of the conventional cell.", "The remaining notes are on the crystal's structure and ground state.", "In an intermetallic compound, boride, carbide or silicide of a transition metal, the gap in r²SCAN can be too wide as well as too narrow."], "structure": {"cell": {"a": 6.022, "c": 12.049}, "sites": [["Zr", "8c", 0, 0, 0.244], ["Ni", "8d", 0.2454, 0.25, 0.125], ["Al", "4a", 0, 0, 0], ["Sb", "4b", 0, 0, 0.5]], "relaxed_in": "r²SCAN", "starting_structure": "a calculated one from the Open Quantum Materials Database"}, "values": {"electron_mass_mₑ": 0.7, "electron_masses_by_direction_mₑ": {"in the ab plane": 0.68, "along c": 0.74}, "electron_density_of_states_mass_mₑ": 1.4, "effective_density_of_conduction_states_at_300_K_per_cm3": 4.2e+19, "conduction_bottom_at": "Γ", "distance_to_the_next_conduction_band_eV": 0.0, "hole_mass_mₑ": 1.7, "hole_masses_by_direction_mₑ": {"in the ab plane": 1.2, "along c": 11}, "hole_density_of_states_mass_mₑ": 4.4, "effective_density_of_valence_states_at_300_K_per_cm3": 2.3e+20, "valence_top_at": "zone-boundary point k = (0, 0, 1)", "distance_to_the_next_valence_band_eV": 0.0}, "ground_state": {"method": "r²SCAN", "program": "dft", "energy_above_hull_meV_per_atom": 0, "magnetic_order": "none"}, "notes_on_the_results": {"notes": ["Two bands meet at the valence top."]}, "run_times": {"this_property": ["r²SCAN single point with band energies, 2 runs (12 atoms, 5×5×5 k-mesh): 15 s (bands at 1 k-point) and 20 s (bands at 30 k-points) on 4 vCPUs (AMD EPYC).", "r²SCAN single point with band energies, 5 runs (12 atoms, 5×5×5 k-mesh): from 20 s (bands at 171 k-points) to 30 s (bands at 320 k-points) on 16 vCPUs (AMD EPYC), summing to 1.9 min.", "BoltzTraP2, band interpolation and Boltzmann transport (12 atoms, 9 bands, 625 irreducible k-points): 28 s on 4 vCPUs (AMD EPYC).", "Together these used 34 vCPU-minutes."]}}